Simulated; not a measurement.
{"formula": "Ba4Zn3F14", "space_group": "P-62m", "property": "Seebeck coefficient against doping and temperature", "of": {"carriers": "holes"}, "method": {"name": "Boltzmann equation at a constant relaxation time, on HSE06's bands with spin–orbit coupling, as our own script fitted them to its levels and r²SCAN's", "program": "The DFT code and BoltzTraP2 26.3.1", "known_error": "In our only tests with gaps over 1 eV in r²SCAN, on three oxides and TiCoSb, whose gaps reach 2.2 eV, it fell short of all 14 measured coefficients, typically by a third."}, "notes": ["BoltzTraP2 interpolated the bands from 31 k-points that symmetry leaves distinct, and misses further points near the edges by about 2 meV.", "Each mass is that of one parabolic band with as many holes and the same conductivity or Seebeck coefficient.", "While one sign of carrier conducts, the coefficient depends on how the relaxation time changes with energy, and not on its length. The second set of values has scattering in proportion to the density of states, which in doped crystals missed measurements by more, nearly always falling short, and sometimes had the wrong sign.", "Doping only moves the Fermi level in the static crystal's bands, which is crude at 10²¹ per cm³. Phonon drag and polarons are left out, and whether the crystal can be so doped or so heated isn't calculated.", "The remaining notes are on the crystal's structure and ground state.", "The gap of a halide in r²SCAN is typically 25 to 35% too narrow, by our tests."], "caution": "Some of these results are doubtful; see the notes after them.", "structure": {"cell": {"a": 7.09, "c": 7.428}, "sites": [["Ba", "2c", "1/3", "2/3", 0], ["Ba", "2e", 0, 0, 0.2431], ["Zn", "3g", 0.4729, 0, 0.5], ["F", "2d", "1/3", "2/3", 0.5], ["F", "3f", 0.73, 0, 0], ["F", "3g", 0.7503, 0, 0.5], ["F", "6i", 0.3947, 0, 0.2477]], "relaxed_in": "r²SCAN", "starting_structure": "a guess, made by putting other elements into another crystal's structure, and relaxing or resizing it with learned potentials"}, "values": {"net_doping_per_cm3": [1e+18, 1e+19, 1e+20, 1e+21], "seebeck_coefficient_microvolt_per_K": {"300 K": [887, 689, 492, 300], "600 K": [930, 731, 532, 330], "900 K": [918, 719, 520, 317]}, "seebeck_coefficient_with_scattering_by_density_of_states_microvolt_per_K": {"300 K": [988, 791, 592, 392], "600 K": [960, 762, 562, 357], "900 K": [934, 735, 536, 331]}, "seebeck_coefficient_by_axis_microvolt_per_K": {"a": {"300 K": [895, 697, 499, 307], "600 K": [932, 734, 535, 332], "900 K": [918, 720, 521, 317]}, "c": {"300 K": [746, 547, 348, 140], "600 K": [771, 574, 376, 172], "900 K": [878, 689, 492, 310]}}, "conductivity_over_relaxation_time_1e18_per_ohm_m_s": {"300 K": [0.00034, 0.0034, 0.034, 0.34], "600 K": [0.00058, 0.0058, 0.058, 0.61], "900 K": [0.00075, 0.0075, 0.075, 0.79]}, "conductivity_over_relaxation_time_by_axis_1e18_per_ohm_m_s": {"a": {"300 K": [0.00049, 0.0049, 0.049, 0.49], "600 K": [0.00085, 0.0085, 0.086, 0.91], "900 K": [0.0011, 0.011, 0.11, 1.2]}, "c": {"300 K": [5.5e-05, 0.00055, 0.0054, 0.044], "600 K": [2.5e-05, 0.00025, 0.0025, 0.021], "900 K": [1.9e-05, 0.00019, 0.0019, 0.018]}}, "fermi_level_below_the_valence_band_top_eV": {"300 K": [-0.21, -0.15, -0.09, -0.03], "600 K": [-0.44, -0.32, -0.2, -0.08], "900 K": [-0.68, -0.5, -0.32, -0.13]}, "conductivity_mass_in_electron_masses": {"300 K": [82, 82, 82, 83], "600 K": [49, 49, 49, 46], "900 K": [38, 38, 37, 36]}, "seebeck_mass_in_electron_masses": {"300 K": [21, 21, 21, 22], "600 K": [15, 15, 15, 14], "900 K": [8.9, 8.9, 8.9, 8.4]}, "highest_power_factor_over_relaxation_time_1e10_W_per_m_K2_s": {"300 K": 3.1, "600 K": 6.7, "900 K": 7.9}, "doping_at_that_power_factor_per_cm3": {"300 K": 1e+21, "600 K": 1e+21, "900 K": 1e+21}, "seebeck_coefficient_at_that_power_factor_microvolt_per_K": {"300 K": 300, "600 K": 330, "900 K": 317}, "gap_of_these_bands_eV": 7.41}, "ground_state": {"method": "r²SCAN", "program": "dft", "energy_above_hull_meV_per_atom": 16, "magnetic_order": "none"}, "notes_on_the_results": {"notes": ["The holes are so heavy that they may hop rather than move in bands, which the calculation assumes.", "The bands are r²SCAN's, corrected by a fit to HSE06's own levels at 34 k-points. Near the edges the fit misses a point that is left out of it by about 2 meV, on average.", "The bands have a gap of 7.41 eV, against a gap of 5.70 eV in r²SCAN with spin–orbit coupling.", "Within 0.3 eV of their top, the valence bands have maxima at K (one valley) and at Γ (one valley, 0.05 eV lower). Valleys with a barrier of under 15 meV between them count as one.", "The values without an axis are for grains of all orientations side by side. It can conduct under 5% as well along c as it does at best, so the coefficient there is of little use.", "The highest power factor is sought among the dopings of 10¹⁷ to 10²¹ per cm³ that give the coefficient the carriers' own sign, and leave the Fermi level within 0.5 eV of the gap. At 300, 600 and 900 K it is still rising at one of those limits."]}, "run_times": {"this_property": ["r²SCAN+SOC single point with band energies, 4 runs (21 atoms, 48 k-points): from 17 s (bands at 6 k-points) to 48 s (bands at 41 k-points) on 16 vCPUs, summing to 1.9 min.", "Gaussian-process model of a hybrid's correction to the bands, 3 runs: 1 to 2 s each on 4 vCPUs (AMD EPYC), summing to 4 s.", "HSE06+SOC single point with band energies, 5 runs (21 atoms, 3×3×3 k-mesh, light settings): from 2.0 min (bands at 6 k-points) to 5.3 min (bands at 5 k-points) on 32 vCPUs, summing to 15 min.", "BoltzTraP2, band interpolation and Boltzmann transport (21 atoms, 42 bands, 31 irreducible k-points): 10 s on 4 vCPUs (AMD EPYC).", "BoltzTraP2, band interpolation and search for valleys (21 atoms, 42 bands, 31 irreducible k-points): 2 s on 4 vCPUs (AMD EPYC).", "Together these used 8.3 vCPU-hours."]}}